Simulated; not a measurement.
{"formula": "DyAs", "space_group": "Fm-3m", "property": "relaxed structure and ground state", "method": {"name": "r²SCAN+rVV10", "program": "our DFT code", "in_general": "The crystal is relaxed with density functional theory in our DFT code, a plane-wave PAW code, using r²SCAN+rVV10, with spin. That is r²SCAN, a meta-GGA functional, with the nonlocal rVV10 term for dispersion forces. DFT starts from a learned potential's guess (PET-MAD or PET-OMat) where that lies near the starting structure, and from the starting structure too where the guess goes far. A few collinear magnetic orders are tried wherever a moment survives, and the relaxation keeps the starting symmetry unless such an order lowers it. All this is at 0 K, for perfectly ordered crystals, without zero-point energy, spin–orbit coupling or a Hubbard U.", "caveats": ["Holding 4f in the core leaves false steps in formation energy. Beyond La's own error against measurement, our sesquioxides in plain r²SCAN are bound too weakly by 0.4 eV for each Pr, 0.25 for Nd and 0.1 for Sm, and too strongly by up to 0.1 for Tb to Er and 0.2 for Tm.", "The steps are smaller in alloys. The energy above competing phases mostly cancels these steps. A frozen 4f shell overstates the lanthanides' contraction. In our r²SCAN tests against measured cells, insulators' volumes were typically 2% too large with Pr or Nd and 1 to 2% too small with Dy to Tm, against 0.5% too large with Y, La or Lu.", "Our PAW files hold the 4f electrons of Dy in the core, as those of a trivalent ion, so its 4f moments and levels are left out unless a method treats that shell by name."]}, "notes": ["Dy is calculated as trivalent, with its 4f electrons held in the core, so their moment and levels are left out. Its PAW file is pslibrary's, regenerated by Quantum ESPRESSO 7.5's atomic code with an added f projector that was set by agreement with VASP.", "Holding 4f in the core leaves false steps in formation energy. Beyond La's own error against measurement, our sesquioxides in plain r²SCAN are bound too weakly by 0.4 eV for each Pr, 0.25 for Nd and 0.1 for Sm, and too strongly by up to 0.1 for Tb to Er and 0.2 for Tm. Gd's and Lu's, with 4f in the valence, are 0.15 and 0.2 too weak on that scale. The steps are smaller in alloys. The energy above competing phases mostly cancels these steps. A frozen 4f shell overstates the lanthanides' contraction. In our r²SCAN tests against measured cells, insulators' volumes were typically 2% too large with Pr or Nd and 1 to 2% too small with Dy to Tm, against 0.5% too large with Y, La or Lu."], "values": {"volume_Å3_per_atom": 24.12, "density_g_per_cm3": 8.17, "band_gap_eV": 0.0, "magnetic_order_without_4f_moments": "none"}, "structure": {"cell": {"a": 5.778}, "sites": [["Dy", "4a", 0, 0, 0], ["As", "4b", 0.5, 0.5, 0.5]], "relaxed_in": "r²SCAN+rVV10", "starting_structure": "a measured one from the Crystallography Open Database", "before_relaxation": {"space_group": "Fm-3m", "cell": {"a": 5.78}, "sites": [["Dy", "4a", 0, 0, 0], ["As", "4b", 0.5, 0.5, 0.5]]}}, "measured": ["Measured at an unlisted temperature: a = 5.780 Å (Wyckoff, Crystal Structures, volume 1, 1963; COD 9008623). The relaxed volume is 0.1% smaller."], "notes_on_the_results": {"notes": ["Relaxed DyAs: space group Fm-3m, 2 atoms in the primitive cell, 24.12 Å³ per atom, 8.17 g/cm³", "Neighbours: Dy has 6 As at 2.89 Å [DyAs₆ octahedron]. As has 6 Dy at 2.89 Å.", "Formation energy: −1.837 eV per atom, from hcp Dy (space group P6_3/mmc) and grey As (space group R-3m).", "Magnetism: no moments. No lower state came from starting with parallel spins. Dy's 4f moment is left out, since its 4f electrons are held in the core.", "Band gap (r²SCAN+rVV10): none, so it is a metal. Its electrons could fill whole bands, but these overlap the next by at least 0.80 eV. The density of states at the Fermi level, averaged over about 0.1 eV, is 0.09 per eV per atom."]}, "run_times": {"this_calculation": ["Our DFT code, r²SCAN+rVV10 single point, 4 runs (2 atoms): from 4 s (10×10×10 k-mesh, light settings) to 11 s (10×10×10 k-mesh, spin-polarised, light settings) on 4 vCPUs (Intel Xeon), summing to 32 s.", "Our DFT code, r²SCAN+rVV10 relaxation, 2 runs (2 atoms, 4 steps): 19 s (16×16×16 k-mesh) and 24 s (12×12×12 k-mesh) on 4 vCPUs (Intel Xeon).", "Our DFT code, r²SCAN+rVV10 single point with band energies (2 atoms, 1,024 k-points, bands at 145 k-points): 5 s on 4 vCPUs (Intel Xeon).", "Together these used 5.3 vCPU-minutes."]}}